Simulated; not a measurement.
{"formula": "RbSr4(BO3)3", "space_group": "Ama2", "property": "phonon spectrum", "method": {"name": "harmonic phonons by finite displacements in r²SCAN", "program": "The DFT code for the forces and phonopy 4.13 for the interpolation, with our own scripts for the force constants and sums", "known_error": "In our tests of r²SCAN on insulators without moments, the highest optical frequency at Γ, without any longitudinal shift, was typically 1.3% from the measured one (91 crystals) and the entropy at 298 K 1.2% (62), with nine in ten within about 6 and 4%, but one soft polar mode was 30% too low."}, "notes": ["The force constants are from frozen waves at 6 distinct wavevectors, on a superlattice that is at least 13 Å across.", "The LO–TO splitting is from Born charges and ε∞ found by perturbation theory with r²SCAN.", "The optical frequencies at Γ are without the shift of the longitudinal modes.", "The sums over the modes are given whether or not the crystal survives to each temperature, and leave out anharmonicity and thermal expansion.", "An instability between the calculated wavevectors could be missed, as could a weak one to a uniform strain.", "The Debye temperature is that of a Debye spectrum with the same mean frequency, and can lie far from the usual one, which rests on the sound waves.", "The dispersion's lines are in the reciprocal axes of the conventional cell, and run from Γ up to the wave that doubles the primitive cell. A point with * is interpolated, which is least sure for the lowest branches, and can make a real mode imaginary. At ζ = 0 the longitudinal modes have their shift for that direction. Only the lowest and the highest modes are listed, and … stands for the rest.", "Wavevectors q are in the reciprocal axes of the conventional cell. After ≡ comes the shortest equivalent one.", "The remaining notes are on the crystal's structure and ground state.", "The gap in r²SCAN is typically 20 to 30% too narrow, by our tests."], "structure": {"cell": {"a": 11.034, "b": 12.09, "c": 6.912}, "sites": [["Rb", "4b", 0.25, 0.0832, -0.0013], ["Sr", "4a", 0, 0, 0.4664], ["Sr", "4b", 0.25, 0.353, 0.2449], ["Sr", "8c", 0.0297, 0.2855, 0.6132], ["B", "4a", 0, 0, 0.8976], ["B", "4b", 0.25, 0.1248, 0.4373], ["B", "4b", 0.25, 0.3297, 0.8254], ["O", "4a", 0, 0, 0.0962], ["O", "4b", 0.25, 0.0421, 0.5715], ["O", "4b", 0.25, 0.3505, 0.6303], ["O", "8c", 0.0254, 0.4031, 0.2977], ["O", "8c", 0.1416, 0.1677, 0.3619], ["O", "8c", 0.1416, 0.3143, 0.9259]], "relaxed_in": "r²SCAN", "starting_structure": "a calculated one from the Materials Cloud three-dimensional crystals database, as copied in the data set Massive Atomic Diversity"}, "values": {"has_imaginary_modes": false, "highest_frequency_cm-1": 1339, "optical_frequencies_at_gamma_cm-1": [63, 68, 70, 82, 83, 84, 90, 90, 96, 100, 118, 118, 125, 128, 132, 136, 139, 139, 141, 148, 150, 150, 152, 154, 161, 165, 166, 167, 174, 179, 185, 188, 191, 195, 200, 200, 203, 207, 217, 217, 222, 222, 224, 226, 234, 234, 236, 243, 245, 257, 262, 265, 272, 272, 276, 276, 285, 289, 301, 302, 303, 317, 336, 569, 570, 586, 586, 595, 601, 603, 606, 606, 616, 618, 623, 740, 740, 760, 760, 774, 782, 892, 893, 902, 905, 910, 913, 1140, 1148, 1186, 1212, 1220, 1246, 1251, 1254, 1255, 1258, 1277, 1283], "highest_longitudinal_frequency_at_gamma_cm-1": 1339, "frequencies_at_zone_boundary_cm-1": {"q = (1/2, 0, 0)": [41, 41, 46, 46, 71, 71, 84, 84, 85, 85, 99, 99, 105, 105, 121, 121, 127, 127, 129, 129, 146, 146, 150, 150, 153, 153, 158, 158, 164, 164, 176, 176, 180, 180, 195, 195, 196, 196, 207, 207, 213, 213, 217, 217, 219, 219, 230, 230, 244, 244, 247, 247, 259, 259, 270, 270, 277, 277, 282, 282, 302, 302, 310, 310, 346, 346, 569, 569, 586, 586, 597, 597, 605, 605, 614, 614, 619, 619, 740, 740, 760, 760, 780, 780, 892, 892, 904, 904, 912, 912, 1154, 1154, 1216, 1216, 1250, 1250, 1251, 1251, 1256, 1256, 1280, 1280], "q = (0, 0, 1) ≡ (0, 1, 0)": [56, 66, 69, 69, 84, 87, 88, 93, 99, 103, 104, 105, 111, 116, 119, 121, 127, 132, 132, 132, 139, 139, 140, 142, 146, 150, 151, 157, 162, 166, 168, 171, 172, 188, 192, 197, 198, 203, 209, 211, 215, 219, 226, 226, 230, 235, 235, 238, 240, 241, 245, 253, 258, 259, 266, 269, 274, 280, 282, 295, 303, 306, 307, 311, 316, 335, 570, 574, 581, 585, 591, 601, 602, 605, 608, 610, 612, 613, 749, 749, 757, 759, 774, 780, 894, 894, 901, 904, 913, 915, 1143, 1144, 1184, 1193, 1234, 1247, 1259, 1260, 1261, 1274, 1294, 1311], "q = (1/2, 0, 1) ≡ (1/2, 1, 0)": [59, 59, 76, 76, 87, 87, 90, 90, 100, 100, 107, 107, 113, 113, 119, 119, 129, 129, 132, 132, 141, 141, 143, 143, 145, 145, 152, 152, 160, 160, 174, 174, 180, 180, 191, 191, 201, 201, 210, 210, 223, 223, 227, 227, 233, 233, 238, 238, 241, 241, 243, 243, 255, 255, 268, 268, 279, 279, 288, 288, 303, 303, 310, 310, 330, 330, 572, 572, 583, 583, 596, 596, 604, 604, 610, 610, 611, 611, 749, 749, 758, 758, 778, 778, 894, 894, 902, 902, 914, 914, 1147, 1147, 1188, 1188, 1242, 1242, 1256, 1256, 1268, 1268, 1304, 1304], "q = (0, 1/2, 1/2)": [61, 64, 69, 73, 80, 84, 85, 88, 100, 100, 102, 108, 112, 114, 114, 122, 123, 125, 128, 132, 140, 140, 141, 148, 152, 152, 155, 160, 168, 168, 173, 178, 179, 186, 192, 195, 197, 202, 205, 209, 214, 218, 218, 224, 227, 233, 236, 239, 240, 242, 243, 249, 251, 258, 262, 273, 275, 279, 283, 302, 303, 313, 318, 322, 325, 325, 569, 574, 584, 589, 593, 594, 598, 601, 607, 608, 611, 613, 739, 748, 758, 763, 774, 780, 893, 894, 904, 904, 912, 915, 1144, 1145, 1188, 1198, 1217, 1230, 1252, 1270, 1277, 1282, 1301, 1328], "q = (1/2, 1/2, 1/2)": [64, 65, 73, 74, 78, 84, 88, 90, 97, 97, 105, 105, 113, 114, 117, 120, 126, 129, 130, 131, 134, 142, 144, 148, 154, 154, 155, 158, 159, 166, 174, 182, 184, 186, 191, 192, 197, 199, 205, 208, 215, 217, 225, 225, 227, 228, 232, 239, 241, 244, 245, 248, 249, 259, 266, 268, 276, 278, 290, 298, 304, 309, 319, 320, 325, 328, 571, 572, 585, 589, 592, 594, 599, 601, 604, 607, 612, 615, 739, 748, 758, 762, 777, 778, 893, 894, 903, 904, 913, 914, 1148, 1150, 1187, 1194, 1218, 1227, 1253, 1268, 1277, 1285, 1300, 1327]}, "dispersion_cm-1": {"(ζ, 0, 0)": {"ζ = 0": [0, 0, 0, 63, 68, 73, 82, 84, 89, 89, 90, 100, 101, 117, 118, 125, 129, "…", 1254, 1255, 1258, 1277, 1283], "ζ = 1/4*": [22, 23, 45, 60, 60, 73, 77, 82, 86, 94, 97, 99, 102, 118, 119, "…", 1253, 1255, 1258, 1278, 1282], "ζ = 1/2": [41, 41, 46, 46, 71, 71, 84, 84, 85, 85, 99, 99, 105, 105, 121, 121, 127, 127, 129, 129, 146, 146, 150, 150, 153, 153, 158, 158, 164, 164, "…", 1216, 1216, 1250, 1250, 1251, 1251, 1256, 1256, 1280, 1280]}, "(0, ζ, 0)": {"ζ = 0": [0, 0, 0, 63, 68, 70, 82, 83, 84, 89, 90, 96, 100, 118, 118, 125, 128, "…", 1255, 1258, 1260, 1283, 1311], "ζ = 1/2*": [39, 43, 63, 68, 72, 76, 84, 90, 93, 94, 100, 101, 104, 112, 113, "…", 1256, 1260, 1269, 1289, 1311], "ζ = 1": [56, 66, 69, 69, 84, 87, 88, 93, 99, 103, 104, 105, 111, 116, 119, "…", 1260, 1261, 1274, 1294, 1311]}, "(0, 0, ζ)": {"ζ = 0": [0, 0, 0, 63, 68, 70, 82, 83, 84, 89, 90, 96, 100, 117, 118, 125, 128, "…", 1255, 1258, 1277, 1279, 1339], "ζ = 1/2*": [61, 65, 69, 72, 79, 83, 91, 92, 96, 97, 105, 105, 109, 118, 118, 119, "…", 1259, 1279, 1281, 1309, 1324], "ζ = 1": [56, 66, 69, 69, 84, 87, 88, 93, 99, 103, 104, 105, 111, 116, 119, "…", 1260, 1261, 1274, 1294, 1311]}}, "density_of_states": {"bin_width_cm-1": 100, "percent_of_modes": [10, 27, 22, 6, 0, 6, 6, 6, 2, 4, 0, 4, 7, 1]}, "mean_frequency_cm-1": 433, "mean_frequency_by_element_cm-1": {"Rb": 96, "Sr": 147, "B": 887, "O": 447}, "debye_temperature_of_the_mean_frequency_K": 831, "widest_gap_cm-1": 225, "branch_groups": [{"branches": 66, "range_cm-1": [0, 356], "kinetic_energy_percent": {"O": 49, "Sr": 36}}, {"branches": 2, "range_cm-1": [569, 575], "kinetic_energy_percent": {"O": 91}}, {"branches": 10, "range_cm-1": [581, 624], "kinetic_energy_percent": {"O": 93}}, {"branches": 2, "range_cm-1": [739, 751], "kinetic_energy_percent": {"B": 80, "O": 20}}, {"branches": 2, "range_cm-1": [757, 763], "kinetic_energy_percent": {"B": 79, "O": 21}}, {"branches": 2, "range_cm-1": [774, 782], "kinetic_energy_percent": {"B": 82, "O": 18}}, {"branches": 2, "range_cm-1": [892, 894], "kinetic_energy_percent": {"O": 99}}, {"branches": 4, "range_cm-1": [901, 915], "kinetic_energy_percent": {"O": 99}}, {"branches": 2, "range_cm-1": [1140, 1159], "kinetic_energy_percent": {"B": 76, "O": 24}}, {"branches": 10, "range_cm-1": [1184, 1339], "kinetic_energy_percent": {"B": 74, "O": 26}}], "zero_point_energy_meV_per_atom": 80.6, "vibrational_free_energy_meV_per_atom": {"50 K": 80, "100 K": 78, "200 K": 67, "298 K": 49, "600 K": -41, "1000 K": -212}, "vibrational_entropy_J_per_K_mol_atoms": {"50 K": 1.7, "100 K": 6.2, "200 K": 14.6, "298 K": 21.1, "600 K": 35.1, "1000 K": 46.8}, "isochoric_heat_capacity_J_per_K_mol_atoms": {"50 K": 3.8, "100 K": 9.4, "200 K": 14.8, "298 K": 17.7, "600 K": 21.9, "1000 K": 23.7}, "isochoric_specific_heat_at_298_K_J_per_g_K": 0.491, "mean_on_site_force_constant_N_per_m": {"Rb": 54, "Sr": 132, "B": 598, "O": 280}, "rms_displacement_along_one_axis_at_298_K_Å": {"Rb": 0.112, "Sr": 0.082, "B": 0.079, "O": 0.097}, "rms_displacement_along_one_axis_at_0_K_Å": {"Rb": 0.048, "Sr": 0.039, "B": 0.053, "O": 0.061}, "rms_displacement_by_axis_at_298_K_Å": {"Rb": {"a": 0.101, "b": 0.11, "c": 0.125}, "Sr": {"a": 0.088, "b": 0.083, "c": 0.074}, "B": {"a": 0.077, "b": 0.083, "c": 0.078}, "O": {"a": 0.099, "b": 0.102, "c": 0.09}}}, "ground_state": {"method": "r²SCAN", "program": "dft", "energy_above_hull_meV_per_atom": 0, "magnetic_order": "none"}, "notes_on_the_results": {"notes": ["The zone's boundary is listed only where a wave doubles the cell. The softest mode there has 52% of its kinetic energy on Sr, 25% on Rb and 20% on O. Rb moves furthest."]}, "run_times": {"this_property": ["r²SCAN single point (34 atoms, 24 k-points): 28 s on 4 vCPUs (AMD EPYC).", "r²SCAN single point, 250 runs: from 6 s (34 atoms, 24 k-points) to 31 s (68 atoms, 12 k-points) on 16 vCPUs, summing to 76 min.", "r²SCAN DFPT permittivity and Born charges with their ground state (34 atoms, 24 k-points, further k-points of its own for the field's response): 22 s on 16 vCPUs (AMD EPYC).", "phonopy, phonon spectrum and thermal properties from given force constants (34 atoms): 11 s on 4 vCPUs (AMD EPYC).", "phonopy, phonon density of states from given force constants (34 atoms): 5 s on 4 vCPUs (AMD EPYC).", "phonopy, phonon dispersion from given force constants (34 atoms): 2 s on 4 vCPUs (AMD EPYC).", "Together these used 20 vCPU-hours."]}}